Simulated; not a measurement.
{"formula": "Ti3Sn", "space_group": "I4/mmm", "property": "Bader charges", "method": {"name": "r²SCAN, with Bader's analysis of the density", "program": "our DFT code", "known_error": "In our tests on over 100 crystals, our DFT code's and VASP's mean charges of an element differed by 0.01 e in the median, and by about 0.3 e at most, in perchlorates, where our DFT code's match a calculation with all the electrons."}, "notes": ["Sites are numbered by element in the order of the structure's list, and are given only where an element's atoms differ by 0.05 e or more.", "A Bader charge is not an oxidation state: in a salt it's usually smaller, and in an alloy it also counts how the atoms share the space.", "Our own script averages the atoms' charges, and gives any maximum of the density on a bond between two like atoms of a non-metal or metalloid to those atoms.", "Electrons between the atoms, as in an electride, count as an atom's unless the density has a maximum there.", "The values leave out spin–orbit coupling.", "The remaining notes are on the crystal's structure and ground state.", "r²SCAN can give a metal moments that are too large, or that the real one lacks, and can choose the wrong order."], "caution": "The crystal's structure or ground state is in some doubt; see the notes after the results.", "structure": {"cell": {"a": 4.055, "c": 8.842}, "sites": [["Ti", "2a", 0, 0, 0], ["Ti", "4d", 0, 0.5, 0.25], ["Sn", "2b", 0, 0, 0.5]], "relaxed_in": "r²SCAN", "starting_structure": "a calculated one from the Open Quantum Materials Database"}, "values": {"mean_charges_e": {"Ti": 0.56, "Sn": -1.67}, "charges_of_unlike_sites_e": {"Ti1": 0.52, "Ti2": 0.58}, "mean_basin_volumes_Å3": {"Ti": 14.8, "Sn": 28.2}}, "ground_state": {"method": "r²SCAN", "program": "our DFT code", "energy_above_hull_meV_per_atom": 27, "magnetic_order": "antiferromagnetic"}, "notes_on_the_results": {"notes": ["The remaining notes are on the crystal's structure and ground state.", "The crystal lies 27 meV per atom above another structure of this formula, one built by analogy in space group Pm-3n.", "Another structure of this formula, one from the Materials Project in space group Cmcm, lies 13 meV per atom below the crystal.", "In its magnetic order, a distortion strains the crystal by up to 0.5% and shifts atoms by up to 0.01 Å, which is averaged out in the structure that is given."]}, "run_times": {"this_property": ["Our DFT code, r²SCAN single point with Bader charges (8 atoms, 1,600 k-points, spin-polarised): 86 s on 16 vCPUs (Intel Xeon)."]}}